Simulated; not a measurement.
{"formula": "MgAuIn", "space_group": "P-62m", "property": "electric field gradients and quadrupole couplings", "method": {"name": "r²SCAN", "program": "dft", "known_error": "These runs use's own PAW data, which differ from the ground state's."}, "notes": ["The gradients are for atoms at rest. Vzz is the tensor's principal value of largest size. A coupling is the size of eQVzz/h, for the isotope's tabulated quadrupole moment Q (Stone, IAEA, INDC(NDS)-0833, 2021). A site's number counts its element's sites in the structure's order.", "Spin–orbit coupling is left out, which can move the gradients at and beside Au and In. In our tests it moved some heavy elements' by next to nothing, and Bi's in Bi₂Se₃ by over half."], "caution": "Some of these results are doubtful; see the notes after them.", "structure": {"cell": {"a": 7.722, "c": 3.522}, "sites": [["Mg", "3f", 0.3836, 0, 0], ["Au", "1a", 0, 0, 0], ["Au", "2d", "1/3", "2/3", 0.5], ["In", "3g", 0.7163, 0, 0.5]], "relaxed_in": "r²SCAN", "starting_structure": "a calculated one from the Open Quantum Materials Database"}, "values": {"sites": {"Mg": {"Vzz_1e21_V_per_m2": -0.38, "asymmetry": 0.0, "isotope": "25Mg", "quadrupole_coupling_size_MHz": 1.84, "highest_NQR_line_MHz": 0.551}, "Au1": {"Vzz_1e21_V_per_m2": 14.5, "asymmetry": 0.0, "Vzz_axis": "along c", "isotope": "197Au", "quadrupole_coupling_size_MHz": 192, "highest_NQR_line_MHz": 95.8}, "Au2": {"Vzz_1e21_V_per_m2": 23.9, "asymmetry": 0.0, "Vzz_axis": "along c", "isotope": "197Au", "quadrupole_coupling_size_MHz": 316, "highest_NQR_line_MHz": 158}, "In": {"Vzz_1e21_V_per_m2": 9.75, "asymmetry": 0.23, "isotope": "115In", "quadrupole_coupling_size_MHz": 182, "highest_NQR_line_MHz": 30.2}}}, "ground_state": {"method": "r²SCAN", "program": "dft", "energy_above_hull_meV_per_atom": 48, "magnetic_order": "none"}, "notes_on_the_results": {"notes": ["By Löwdin's projections in the DFT code, Au1's d orbitals hold 9.65 electrons, and dxy + dx²−y² − (dxz + dyz)/2 − dz² is +0.02, with z along the axis of Vzz; Au2's d orbitals hold 9.74 electrons, and dxy + dx²−y² − (dxz + dyz)/2 − dz² is −0.06, with z along the axis of Vzz. These counts move charge from anions to cations, so they compare only between sites with like neighbours, and to about 0.03 electron. A positive imbalance makes Vzz more positive, but uneven p orbitals, which aren't counted, often outweigh it.", "The gradient at Au1 and Au2 is less sure than the known error says. Those of linear gold(I) were 11 to 38% too small, and those of square-planar gold(III) up to 1.9 mm/s off, most of all where the measured one is near zero.", "At Mg and In, a coarser mesh of k-points may change the gradient by up to a quarter, or by 0.04 × 10²¹ V/m² where it is small.", "The remaining notes are on the crystal's structure and ground state.", "The crystal lies 48 meV per atom above another structure of this formula, one from Alexandria in space group F-43m."]}, "run_times": {"this_property": ["r²SCAN single point with electric field gradients (9 atoms, 2,783 k-points): 73 s on 4 vCPUs (Intel Xeon).", "r²SCAN single point with electric field gradients on a coarser k-mesh as a check (9 atoms, 1,458 k-points): 60 s on 4 vCPUs (Intel Xeon).", "r²SCAN single point (9 atoms, 686 k-points): 40 s on 4 vCPUs (AMD EPYC).", "Together these used 12 vCPU-minutes."]}}